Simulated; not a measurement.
{"material": "Pt₃In on InAs(110)", "family": "metallic compounds on III–V and II–VI semiconductors", "design": {"semiconductor": "InAs", "face": "(110)", "contact": "Pt3In"}, "name": "Pt₃In on InAs(110)", "semiconductor": "InAs", "semiconductor_face": "(110)", "contact": "Pt3In", "contact_structure": "relaxed from COD 9009698", "contact_space_group": "Pm-3m", "spin": "none, so any magnetic order is left out", "terminating_element": null, "segregated_element": null, "method": "Periodic cells of alternating semiconductor and contact, each with two interfaces and its own orientation of the contact, which takes the strain. The learned potential PET-MAD chose each cell's endings and arrangement. Our DFT code then relaxed all but the semiconductor's middle in r²SCAN (PAW, 480 eV). A barrier joins r²SCAN's Fermi level to the bulk's HSE06 band edges through the electrostatic potential in that middle, with spin–orbit coupling in the valence edge. It and the interface energy are means of the cell's two interfaces. The interface energy is against the bulk semiconductor and the strained contact, whose strain energy is the learned potential's, at the chemical potentials given, which are in the middle of any range that is left free, and against the pure element for any added atoms. That with no reservoir has each cell at the potentials that favour it least, of those that the two crystals allow. A relaxation has settled once its forces are under 0.12 eV/Å and the next step promises under 0.03 eV, or once they are under 0.35 eV/Å and two steps have gained under 0.03 eV.", "check_against_measurements": {"summary": "This method failed its comparison with measurements on such contacts. Against 47 published barriers of cleanly laid contacts on III–V crystals, nearly all pure metals and two on an antimony-covered face, it was 0.30 eV off (root mean square), and 0.19 eV too low on average. The difference between two contacts on one crystal was 0.22 eV off, which is worse than the 0.17 eV of predicting none, though the difference between two semiconductors under one metal did beat that. These compounds, the ordered alloys and interface energies are unchecked. So these values are this method's, and aren't known to be a real contact's.", "properties": {}}, "notes": ["arsenic's chemical potential is against its layers as r²SCAN relaxed them, which lie much further apart than in grey arsenic", "every interface is clean and at 0 K; the search lets the outer 3 to 4 Å of each crystal mix, which for a reactive metal can take up most or all of the contact, as that may be only 11 Å thick", "the search is short and can miss the lowest arrangement, and the barriers have no image lowering or band bending", "the k-mesh is shifted to leave out the zone's centre, so states at a band's very edge aren't sampled; a negative barrier means that the Fermi level lies in the band, and its size is rough", "VASP supplied the band edges' small steps from the k-mesh to the true extrema, and the spin–orbit shift"], "caution": "Some of these results are doubtful; see the notes after them.", "electron_barrier_eV": -0.33, "hole_barrier_eV": 0.58, "hse06_band_gap_eV": 0.25, "interface_energy_J_per_m2": 0.53, "interface_energy_with_no_reservoir_J_per_m2": 0.55, "values_are": "means over the cells", "cells_without_a_result": 0, "barrier_standard_error_eV": 0.14, "barrier_standard_error_is": "from the 0.14 eV by which such a contact's cells usually scatter", "chemical_potentials_against_the_elements_eV": {"In": -0.39, "As": -0.39, "Pt": -0.45}, "cells": [{"contact_face": "(210)", "contact_strains_percent": [1.4, -3.8], "area_angstrom2": 105.5, "formula": "As52In74Pt64", "electron_barrier_eV": -0.33, "hole_barrier_eV": 0.58, "interface_energy_J_per_m2": 0.53, "k_mesh": [4, 2, 1], "largest_force_eV_per_angstrom": 0.084, "relaxation_settled": true, "thickest_mixed_layer_angstrom": 2.1, "contact_atoms": 85, "contact_atoms_over_3.6_angstrom_from_the_semiconductors": 48, "structure_from_the_learned_potential": {"lattice_angstrom": [[8.638, 0.0, 0.0], [0.0, 12.216, 0.0], [4.096, -1.109, 41.031]], "species": ["Pt", "Pt", "Pt", "Pt", "Pt", "Pt", "In", "In", "In", "Pt", "Pt", "Pt", "Pt", "Pt", "Pt", "Pt", "Pt", "Pt", "In", "Pt", "In", "In", "Pt", "As", "Pt", "In", "As", "As", "Pt", "In", "In", "In", "As", "In", "As", "As", "In", "As", "In", "As", "In", "As", "In", "As", "In", "In", "As", "In", "As", "In", "As", "As", "In", "As", "In", "As", "In", "In", "As", "In", "As", "In", "As", "In", "As", "In", "As", "In", "As", "In", "As", "In", "As", "In", "As", "In", "As", "In", "As", "In", "As", "In", "As", "In", "As", "In", "As", "In", "As", "In", "As", "In", "As", "In", "As", "In", "As", "In", "As", "In", "As", "In", "As", "In", "As", "As", "In", "In", "As", "In", "In", "As", "As", "As", "In", "In", "As", "As", "As", "In", "In", "In", "As", "Pt", "As", "In", "Pt", "In", "In", "Pt", "As", "As", "Pt", "Pt", "Pt", "Pt", "In", "In", "Pt", "Pt", "In", "In", "Pt", "Pt", "Pt", "Pt", "Pt", "Pt", "Pt", "In", "In", "Pt", "Pt", "In", "Pt", "Pt", "Pt", "Pt", "Pt", "Pt", "In", "In", "In", "Pt", "Pt", "Pt", "Pt", "Pt", "Pt", "Pt", "Pt", "Pt", "In", "In", "In", "Pt", "Pt", "Pt", "Pt", "Pt", "Pt", "Pt", "Pt", "Pt", "In", "In", "In", "Pt", "Pt", "Pt"], "cartesian_positions_angstrom": [[5.064, 3.259, -18.588], [5.093, 7.321, -18.572], [0.756, 1.266, -18.534], [5.117, 11.386, -18.532], [0.782, 5.29, -18.53], [0.771, 9.346, -18.452], [7.751, 11.366, -17.589], [7.722, 3.324, -17.531], [7.754, 7.262, -17.513], [3.36, 5.312, -17.569], [3.375, 9.44, -17.517], [3.316, 1.094, -17.498], [5.997, 1.263, -16.784], [6.051, 9.295, -16.758], [6.015, 5.281, -16.731], [1.65, 3.306, -16.6], [1.73, 7.384, -16.492], [1.902, 11.35, -16.045], [4.333, 3.139, -15.937], [8.579, 1.145, -15.894], [4.393, 7.423, -15.896], [4.594, 11.459, -15.818], [8.624, 9.347, -15.672], [1.887, 5.295, -15.203], [8.352, 6.371, -14.76], [2.179, 1.557, -14.569], [8.622, 11.423, -14.412], [6.6, 4.823, -14.368], [4.218, 5.292, -14.348], [6.77, 2.115, -14.256], [2.246, 9.098, -14.246], [6.645, 8.721, -14.056], [4.54, 10.335, -13.522], [8.609, 6.23, -12.043], [2.258, 1.411, -11.93], [2.095, 7.762, -11.91], [4.203, 6.167, -11.889], [6.512, 1.372, -11.774], [0.083, 12.124, -11.744], [6.426, 7.618, -11.682], [4.359, 12.085, -11.599], [0.031, 4.605, -9.907], [2.172, 3.085, -9.803], [4.318, 4.599, -9.773], [6.502, 3.115, -9.773], [2.155, 9.112, -9.651], [8.653, 10.635, -9.616], [6.47, 9.172, -9.587], [4.298, 10.628, -9.469], [0.014, 6.039, -7.615], [2.143, 1.58, -7.609], [6.486, 1.583, -7.596], [4.324, 6.083, -7.559], [2.156, 7.576, -7.531], [8.634, 0.042, -7.524], [6.502, 7.571, -7.515], [4.312, 0.088, -7.465], [2.16, 3.054, -5.399], [0.0, 10.689, -5.399], [2.16, 9.162, -5.399], [0.0, 4.581, -5.399], [6.478, 3.054, -5.399], [4.319, 10.689, -5.399], [6.478, 9.162, -5.399], [4.319, 4.581, -5.399], [4.319, 6.108, -3.239], [2.16, 1.527, -3.239], [4.319, 12.216, -3.239], [2.16, 7.635, -3.239], [0.0, 6.108, -3.239], [6.478, 1.527, -3.239], [0.0, 12.216, -3.239], [6.478, 7.635, -3.239], [6.478, 9.162, -1.08], [4.319, 4.581, -1.08], [6.478, 3.054, -1.08], [4.319, 10.689, -1.08], [2.16, 9.162, -1.08], [0.0, 4.581, -1.08], [2.16, 3.054, -1.08], [0.0, 10.689, -1.08], [0.0, 0.0, 1.08], [6.478, 7.635, 1.08], [0.0, 6.108, 1.08], [6.478, 1.527, 1.08], [4.319, 0.0, 1.08], [2.16, 7.635, 1.08], [4.319, 6.108, 1.08], [2.16, 1.527, 1.08], [2.16, 3.054, 3.239], [0.0, 10.689, 3.239], [2.16, 9.162, 3.239], [0.0, 4.581, 3.239], [6.478, 3.054, 3.239], [4.319, 10.689, 3.239], [6.478, 9.162, 3.239], [4.319, 4.581, 3.239], [4.319, 6.108, 5.399], [2.16, 1.527, 5.399], [4.319, 0.0, 5.399], [2.16, 7.635, 5.399], [0.0, 6.108, 5.399], [6.478, 1.527, 5.399], [0.0, 0.0, 5.399], [6.478, 7.635, 5.399], [4.344, 4.44, 7.445], [2.135, 9.263, 7.422], [6.6, 3.095, 7.498], [4.35, 10.649, 7.507], [2.076, 3.054, 7.605], [6.503, 9.158, 7.51], [8.615, 10.724, 7.636], [0.0, 4.731, 7.768], [2.163, 7.521, 9.368], [4.215, 5.891, 9.59], [4.366, -0.058, 9.633], [6.516, 1.501, 9.583], [2.122, 1.363, 9.716], [6.312, 7.713, 9.764], [8.487, 11.992, 9.985], [-0.031, 6.264, 10.12], [2.919, 8.782, 11.454], [3.075, 4.126, 11.507], [3.606, 1.782, 11.729], [6.033, 9.485, 11.649], [6.304, 2.595, 11.956], [4.151, 11.06, 12.047], [1.679, -0.037, 12.471], [5.98, 6.193, 12.442], [8.028, 10.717, 12.371], [0.714, 3.826, 12.809], [0.595, 8.565, 12.858], [-0.018, 6.166, 12.804], [8.318, 1.557, 13.381], [4.608, 4.072, 13.404], [4.702, 8.354, 13.43], [6.046, 0.044, 13.703], [2.913, 6.269, 14.195], [7.25, 4.122, 14.23], [7.29, 8.331, 14.282], [2.959, 2.118, 14.416], [2.978, 10.302, 14.48], [1.286, 4.261, 15.159], [1.291, 0.11, 15.237], [1.268, 8.252, 15.229], [5.546, 6.21, 15.188], [5.598, 2.175, 15.283], [5.592, 10.253, 15.352], [3.921, 0.13, 16.164], [8.207, 10.34, 16.06], [8.163, 6.225, 16.047], [3.837, 4.228, 16.138], [3.839, 8.201, 16.137], [8.196, 2.145, 16.128], [2.158, 10.3, 17.101], [2.159, 2.167, 17.06], [2.131, 6.224, 17.062], [6.476, 8.219, 17.062], [6.499, 0.109, 17.047], [6.464, 4.235, 17.042], [4.772, 10.284, 18.009], [4.775, 2.167, 17.974], [4.761, 6.232, 17.984], [0.438, 8.261, 17.948], [0.443, 0.114, 17.964], [0.433, 4.199, 17.923], [7.379, 10.286, 18.867], [7.372, 2.154, 18.864], [7.386, 6.227, 18.882], [3.06, 8.261, 18.882], [3.057, 0.123, 18.902], [3.046, 4.195, 18.873], [1.351, 10.296, 19.796], [1.338, 2.157, 19.76], [1.354, 6.226, 19.768], [5.674, 8.26, 19.82], [5.675, 0.112, 19.805], [5.672, 4.197, 19.771], [3.972, 10.299, 20.72], [3.949, 2.166, 20.682], [3.964, 6.216, 20.719], [8.284, 8.268, 20.685], [8.267, 0.09, 20.7], [8.275, 4.19, 20.672], [6.545, 10.283, 21.705], [6.571, 2.134, 21.622], [6.577, 6.249, 21.652], [2.277, 8.247, 21.586], [2.258, 0.127, 21.592], [2.266, 4.184, 21.609]]}, "structure_relaxed_in_r2scan": {"lattice_angstrom": [[8.638, 0.0, 0.0], [0.0, 12.216, 0.0], [4.089, -1.111, 41.082]], "species": ["Pt", "Pt", "Pt", "Pt", "Pt", "Pt", "In", "In", "In", "Pt", "Pt", "Pt", "Pt", "Pt", "Pt", "Pt", "Pt", "Pt", "In", "Pt", "In", "In", "Pt", "As", "Pt", "In", "As", "As", "Pt", "In", "In", "In", "As", "In", "As", "As", "In", "As", "In", "As", "In", "As", "In", "As", "In", "In", "As", "In", "As", "In", "As", "As", "In", "As", "In", "As", "In", "In", "As", "In", "As", "In", "As", "In", "As", "In", "As", "In", "As", "In", "As", "In", "As", "In", "As", "In", "As", "In", "As", "In", "As", "In", "As", "In", "As", "In", "As", "In", "As", "In", "As", "In", "As", "In", "As", "In", "As", "In", "As", "In", "As", "In", "As", "In", "As", "As", "In", "In", "As", "In", "In", "As", "As", "As", "In", "In", "As", "As", "As", "In", "In", "In", "As", "Pt", "As", "In", "Pt", "In", "In", "Pt", "As", "As", "Pt", "Pt", "Pt", "Pt", "In", "In", "Pt", "Pt", "In", "In", "Pt", "Pt", "Pt", "Pt", "Pt", "Pt", "Pt", "In", "In", "Pt", "Pt", "In", "Pt", "Pt", "Pt", "Pt", "Pt", "Pt", "In", "In", "In", "Pt", "Pt", "Pt", "Pt", "Pt", "Pt", "Pt", "Pt", "Pt", "In", "In", "In", "Pt", "Pt", "Pt", "Pt", "Pt", "Pt", "Pt", "Pt", "Pt", "In", "In", "In", "Pt", "Pt", "Pt"], "cartesian_positions_angstrom": [[5.083, 3.254, -18.642], [5.078, 7.336, -18.627], [0.758, 1.257, -18.53], [5.112, 11.376, -18.545], [0.8, 5.282, -18.595], [0.77, 9.329, -18.468], [7.74, 11.346, -17.614], [7.716, 3.338, -17.552], [7.759, 7.231, -17.544], [3.359, 5.324, -17.658], [3.367, 9.444, -17.523], [3.33, 1.068, -17.512], [5.999, 1.265, -16.766], [6.053, 9.255, -16.774], [6.013, 5.286, -16.726], [1.618, 3.358, -16.592], [1.691, 7.354, -16.48], [1.924, 11.362, -16.031], [4.32, 3.187, -16.035], [8.593, 1.113, -15.907], [4.371, 7.362, -15.95], [4.633, 11.422, -15.801], [8.624, 9.386, -15.701], [1.855, 5.295, -15.137], [8.283, 6.304, -14.812], [2.218, 1.586, -14.626], [8.65, 11.41, -14.391], [6.52, 4.798, -14.328], [4.144, 5.254, -14.277], [6.802, 2.131, -14.262], [2.284, 9.066, -14.302], [6.642, 8.683, -14.087], [4.54, 10.307, -13.486], [8.611, 6.239, -12.112], [2.255, 1.455, -11.966], [2.089, 7.79, -11.906], [4.212, 6.192, -11.854], [6.512, 1.373, -11.771], [0.088, 12.142, -11.747], [6.441, 7.639, -11.674], [4.34, 12.105, -11.621], [0.031, 4.627, -9.922], [2.167, 3.095, -9.813], [4.324, 4.597, -9.752], [6.514, 3.116, -9.785], [2.163, 9.118, -9.654], [8.666, 10.65, -9.608], [6.473, 9.2, -9.599], [4.295, 10.65, -9.477], [0.012, 6.039, -7.631], [2.145, 1.585, -7.605], [6.489, 1.588, -7.591], [4.326, 6.087, -7.564], [2.154, 7.58, -7.525], [8.637, 0.048, -7.528], [6.502, 7.585, -7.518], [4.314, 0.092, -7.474], [2.16, 3.054, -5.399], [0.0, 10.689, -5.399], [2.16, 9.162, -5.399], [0.0, 4.581, -5.399], [6.478, 3.054, -5.399], [4.319, 10.689, -5.399], [6.478, 9.162, -5.399], [4.319, 4.581, -5.399], [4.319, 6.108, -3.239], [2.16, 1.527, -3.239], [4.319, 12.216, -3.239], [2.16, 7.635, -3.239], [0.0, 6.108, -3.239], [6.478, 1.527, -3.239], [0.0, 12.216, -3.239], [6.478, 7.635, -3.239], [6.478, 9.162, -1.08], [4.319, 4.581, -1.08], [6.478, 3.054, -1.08], [4.319, 10.689, -1.08], [2.16, 9.162, -1.08], [0.0, 4.581, -1.08], [2.16, 3.054, -1.08], [0.0, 10.689, -1.08], [0.0, 0.0, 1.08], [6.478, 7.635, 1.08], [0.0, 6.108, 1.08], [6.478, 1.527, 1.08], [4.319, 0.0, 1.08], [2.16, 7.635, 1.08], [4.319, 6.108, 1.08], [2.16, 1.527, 1.08], [2.16, 3.054, 3.239], [0.0, 10.689, 3.239], [2.16, 9.162, 3.239], [0.0, 4.581, 3.239], [6.478, 3.054, 3.239], [4.319, 10.689, 3.239], [6.478, 9.162, 3.239], [4.319, 4.581, 3.239], [4.319, 6.108, 5.399], [2.16, 1.527, 5.399], [4.319, 0.0, 5.399], [2.16, 7.635, 5.399], [0.0, 6.108, 5.399], [6.478, 1.527, 5.399], [0.0, 0.0, 5.399], [6.478, 7.635, 5.399], [4.345, 4.451, 7.439], [2.155, 9.27, 7.43], [6.611, 3.105, 7.5], [4.371, 10.657, 7.489], [2.062, 3.079, 7.618], [6.53, 9.166, 7.509], [8.636, 10.737, 7.613], [-0.004, 4.771, 7.76], [2.201, 7.542, 9.371], [4.26, 5.907, 9.59], [4.416, -0.026, 9.61], [6.583, 1.503, 9.572], [2.15, 1.351, 9.652], [6.324, 7.747, 9.744], [8.528, 11.966, 10.005], [-0.006, 6.309, 10.15], [2.903, 8.814, 11.479], [3.074, 4.241, 11.481], [3.514, 1.881, 11.667], [6.002, 9.51, 11.598], [6.249, 2.526, 11.979], [4.154, 11.109, 12.01], [1.67, -0.059, 12.497], [5.968, 6.153, 12.496], [8.017, 10.659, 12.346], [0.692, 3.781, 12.838], [0.64, 8.514, 12.882], [-0.036, 6.13, 12.818], [8.285, 1.536, 13.39], [4.577, 4.036, 13.398], [4.743, 8.354, 13.43], [6.083, -0.017, 13.804], [2.898, 6.267, 14.214], [7.246, 4.136, 14.287], [7.308, 8.31, 14.311], [2.972, 2.089, 14.43], [3.024, 10.31, 14.497], [1.28, 4.269, 15.173], [1.3, 0.099, 15.226], [1.259, 8.277, 15.247], [5.519, 6.195, 15.211], [5.597, 2.174, 15.3], [5.585, 10.215, 15.431], [3.916, 0.127, 16.205], [8.207, 10.342, 16.084], [8.164, 6.228, 16.067], [3.828, 4.218, 16.155], [3.822, 8.183, 16.152], [8.203, 2.129, 16.137], [2.156, 10.293, 17.123], [2.145, 2.161, 17.074], [2.122, 6.218, 17.098], [6.457, 8.187, 17.081], [6.503, 0.118, 17.056], [6.453, 4.23, 17.05], [4.756, 10.292, 18.066], [4.763, 2.148, 18.004], [4.748, 6.215, 18.014], [0.433, 8.256, 17.956], [0.44, 0.104, 17.974], [0.421, 4.183, 17.922], [7.376, 10.281, 18.873], [7.369, 2.143, 18.867], [7.385, 6.224, 18.901], [3.055, 8.256, 18.909], [3.045, 0.12, 18.943], [3.036, 4.177, 18.887], [1.348, 10.29, 19.823], [1.33, 2.144, 19.773], [1.344, 6.219, 19.788], [5.662, 8.26, 19.837], [5.666, 0.112, 19.841], [5.669, 4.179, 19.764], [3.963, 10.292, 20.783], [3.936, 2.162, 20.722], [3.954, 6.207, 20.727], [8.272, 8.28, 20.705], [8.256, 0.076, 20.733], [8.268, 4.183, 20.674], [6.54, 10.268, 21.72], [6.567, 2.115, 21.653], [6.56, 6.25, 21.666], [2.267, 8.229, 21.618], [2.249, 0.117, 21.644], [2.253, 4.191, 21.637]]}}], "notes_on_the_results": {"notes": ["at electron barriers under 0.11 eV the Fermi level is inside r²SCAN's own conduction band, whose electrons may hold the barrier up", "in its cell the two crystals have mixed, so the interface isn't abrupt: the barrier there is that of the mixed layer found, and not of the contact's own crystal and face, and the interface energy includes the heat of that reaction, as far as this thin cell and short search let it go"]}, "run_times": ["structure search with the learned potential PET-MAD, 2 runs (143 to 190 atoms): 1,152 to 1,275 s each on 16 vCPUs (AMD EPYC).", "r²SCAN relaxation in our DFT code (190 atoms): 255 s on 60 vCPUs (AMD EPYC).", "r²SCAN single point in our DFT code (190 atoms): 580 s on 60 vCPUs (AMD EPYC)."]}